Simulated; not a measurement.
{"formula": "BaCu2O4", "space_group": "I4_1/a", "property": "Raman spectrum", "method": {"name": "harmonic modes at Γ, from force constants, Born charges and Raman tensors by perturbation theory in r²SCAN, with Placzek's formula for a powder's areas at 532 nm and 300 K, off resonance", "program": "The DFT code, with our own scripts for the modes, their symmetries and their areas", "known_error": "In our tests on 40 insulators, half of 110 measured Raman lines were met within 1.4%, and nine in ten within 7%; the line of largest area was the one that is measured strongest in 8 of 10 crystals (whose spectra we took from memory), and no efficiency was set against a measured one."}, "notes": ["Strongest means of largest area. Widths aren't calculated, and a narrow line may stand taller.", "Only a few kinds of bond are examined in naming a mode's motion, so it may also stretch others.", "The remaining notes are on the crystal's structure and ground state.", "In our tests on oxides and fluorides of Cu or Ag that is beyond divalent, the gap in r²SCAN was typically 45 to 65% narrower than HSE06's, which may itself be too wide."], "caution": "Some of these results are doubtful; see the notes after them.", "structure": {"origin_choice": 2, "cell": {"a": 6.27, "c": 9.456}, "sites": [["Ba", "4a", 0, 0.25, 0.125], ["Cu", "8d", 0, 0, 0.5], ["O", "16f", 0.1462, 0.0058, 0.6682]], "relaxed_in": "r²SCAN", "starting_structure": "a calculated one, made by putting other elements into a structure from the Materials Project or the Crystallography Open Database and relaxing it with the learned potential PET-OMat"}, "values": {"lines_allowed_by_symmetry": 11, "strongest_line_cm-1": 441, "strongest_line_percent_of_area": 24, "strongest_line_efficiency_1e-9_per_cm_per_sr": 2100, "total_efficiency_1e-9_per_cm_per_sr": 9000, "lines": [{"frequency_cm-1": 116, "symmetry": "Eg", "area_percent_of_strongest": 82, "kinetic_energy_and_motion": "Ba 98%"}, {"frequency_cm-1": 119, "symmetry": "Bg", "area_percent_of_strongest": 2, "kinetic_energy_and_motion": "Ba 99%"}, {"frequency_cm-1": 182, "symmetry": "Ag", "area_percent_of_strongest": 13, "kinetic_energy_and_motion": "O 100%"}, {"frequency_cm-1": 239, "symmetry": "Eg", "area_percent_of_strongest": 88, "kinetic_energy_and_motion": "O 98%"}, {"frequency_cm-1": 284, "symmetry": "Bg", "area_percent_of_strongest": 33, "kinetic_energy_and_motion": "O 100%"}, {"frequency_cm-1": 419, "symmetry": "Bg", "area_percent_of_strongest": 2, "kinetic_energy_and_motion": "O 99%"}, {"frequency_cm-1": 441, "symmetry": "Eg", "area_percent_of_strongest": 100, "kinetic_energy_and_motion": "O 100%"}, {"frequency_cm-1": 498, "symmetry": "Ag", "area_percent_of_strongest": 53, "kinetic_energy_and_motion": "O 100%"}, {"frequency_cm-1": 559, "symmetry": "Ag", "area_percent_of_strongest": 18, "kinetic_energy_and_motion": "O 100%; stretches Cu–O"}, {"frequency_cm-1": 597, "symmetry": "Eg", "area_percent_of_strongest": 15, "kinetic_energy_and_motion": "O 100%; stretches Cu–O"}, {"frequency_cm-1": 640, "symmetry": "Bg", "area_percent_of_strongest": 19, "kinetic_energy_and_motion": "O 100%; stretches Cu–O"}], "optical_modes_by_where_symmetry_allows_them": {"Raman": "3Ag + 4Bg + 4Eg", "infrared": "6Au + 6Eu", "neither Raman nor infrared": "6Bu"}, "mean_electronic_permittivity": 8.25}, "ground_state": {"method": "r²SCAN", "program": "dft", "energy_above_hull_meV_per_atom": 42, "magnetic_order": "none"}, "notes_on_the_results": {"notes": ["The line at 239 cm⁻¹ is 88% as strong as the strongest, so a small error could make them change places.", "With a least direct gap of only 1.03 eV in r²SCAN, the Raman strengths are rough, and in our test a gap of 1.2 eV gave ZnO the wrong strongest line. They grow fast as a gap narrows, so any error in the gap shows in them, and a laser of 2.33 eV that is near the real gap, or above it, gives other strengths, by resonance.", "A separate calculation of its harmonic spectrum, by frozen waves, found no imaginary mode at its own wavevectors.", "The remaining notes are on the crystal's structure and ground state.", "The crystal lies 42 meV per atom above another structure of this formula, one from our own calculations in space group Cmmm."]}, "run_times": {"this_property": ["r²SCAN DFPT Γ-point phonons, permittivity and Born charges with their ground state (14 atoms, 5×5×5 k-mesh, further k-points of its own for the field's response): 47 s on 16 vCPUs (AMD EPYC).", "r²SCAN DFPT Raman tensors and χ⁽²⁾ with their ground state (14 atoms, 4×4×4 k-mesh, further k-points of its own for the field's response): 56 s on 16 vCPUs (Intel Xeon).", "Together these used 27 vCPU-minutes."]}}